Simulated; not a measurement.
{"formula": "YScB12", "space_group": "P4/mmm", "property": "optical response and colour of a metal", "method": {"name": "r²SCAN", "program": "dft", "known_error": "In our tests on 21 metals, its reflectance near 633 nm missed the measured one by 4 percentage points in the median, but by 19 to 28 in copper, TiN and AuAl₂, and in an earlier test by 38 in VN."}, "notes": ["The spectrum is that of independent particles, without local fields or spin–orbit coupling. The free electrons' damping isn't calculated, but taken as 0.1 eV. The transitions between bands are smeared by 0.1 eV, and their lifetimes, which would smooth peaks and dips, are left out.", "A reflectance is a flat surface's at normal incidence, and the colour is that of its mirror reflection in daylight. They and ε are means over polarisations. The film is free-standing and has that mean ε, and the sunlight is AM1.5G. The sphere is far smaller than the wavelength, and a value for a range is a mean over photon energy. The dip is the lowest clear local minimum from 390 to 750 nm, and its place is only rough.", "The lowest plasmon is taken as the first energy at which ε₁ rises through zero with an ε₂ under 2, or under 5 if that zero is sharp. The strongest peak of energy loss can lie far higher."], "values": {"unscreened_plasma_energy_of_free_electrons_eV": 4.79, "least_unscreened_plasma_energy_over_polarisations_eV": 4.54, "polarisation_of_plasmon_and_onset": "none, as they are those of the mean ε", "lowest_plasmon_eV": 1.73, "interband_onset_eV": null, "width_of_clear_window_above_plasmon_eV": 0.0, "reflectance_percent": {"450 nm": 31, "550 nm": 27, "633 nm": 14, "650 nm": 12}, "permittivity_at_633_nm": {"ε1": 3.8, "ε2": 2.1}, "dip_in_reflectance": {"wavelength_nm": 660, "reflectance_percent": 12}, "interband_ε2": {"0.5 eV": 20, "0.75 eV": 6.5, "1 eV": 3.6, "1.25 eV": 4.0, "1.5 eV": 3.4, "2 eV": 1.9, "3 eV": 7.9, "5 eV": 8.8}, "colour_CIELAB": {"L*": 57, "a*": -11, "b*": -10, "C*": 15}, "sunlight_absorbed_by_an_opaque_piece_percent": 53, "daylight_through_a_10_nm_film_percent": 61, "width_of_hyperbolic_range_eV": 0.0, "absorption_of_a_small_sphere_in_water_um2_per_um3": {"400 to 700 nm": 11, "700 to 1350 nm": 21}, "mean_interband_ε2_from_800_to_2500_nm": 5.9}, "structure": {"cell": {"a": 4.076, "c": 8.146}, "sites": [["Y", "1a", 0, 0, 0], ["Sc", "1b", 0, 0, 0.5], ["B", "2h", 0.5, 0.5, 0.1], ["B", "2h", 0.5, 0.5, 0.401], ["B", "8t", 0.1989, 0.5, 0.2512]], "relaxed_in": "r²SCAN", "starting_structure": "a calculated one from the Alexandria database"}, "ground_state": {"method": "r²SCAN", "program": "dft", "energy_above_hull_meV_per_atom": 82, "magnetic_order": "none"}, "notes_on_the_results": {"notes": ["The free electrons' plasma energy is 4.79 eV (4.9 across c and 4.5 along c). With the transitions between bands, the lowest plasmon lies at 1.73 eV, where the mean ε₁ rises through zero and ε₂, with the free electrons' part, is 2.7. With such a loss a zero counts only if its width is under a fifth of its energy, and this one's width is 0.34 eV. By axis, the lowest plasmons are: none under 8 eV (a zero at 1.69 eV is too damped) across c and 1.79 eV along c.", "Up to 8 eV, the mean ε₂ of the transitions between bands has a local peak of 9.7 at 4.0 eV. It is already over 1 at 0.3 eV, the lowest energy that is looked at, so no onset is given. It is over 1 at the plasmon, so no clear window, in which it would stay under 1, opens there.", "At 633 nm, depending on the polarisation, it reflects 15% across c and 12% along c, a contrast of 3 points.", "Between 0.5 and 5 eV, a small sphere of it in water absorbs with its most prominent peak at 1.54 eV, where its cross-section for each volume is 40 μm² per μm³ and ε is −2.2 + 3.4i for the polarisation that absorbs most. The sphere's plasmon needs ε₁ near −3.5 and a small ε₂.", "From 7.14 eV to 7.27 eV, ε₁ is negative for one polarisation and positive for another, and that is the widest of several such stretches. But to count as hyperbolic it has to be larger in size than ε₂ in both, and no such range is 0.05 eV wide. Within that stretch it comes nearest at 7.20 eV, where ε is −0.38 + 6.9i across c and 0.33 + 6.4i along c."]}, "run_times": {"this_property": ["r²SCAN single point with independent-particle optics (14 atoms, 432 k-points, 87 bands, k·p interpolation between the k-points): 74 s on 4 vCPUs (Intel Xeon)."]}}